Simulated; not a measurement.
{"formula": "CaBi2FeO6", "space_group": "R3", "property": "refractive index and optical absorption", "method": {"name": "r²SCAN+U by independent particles, moved to HSE06's gap, without excitons, local fields, phonons or spin–orbit coupling", "program": "dft", "known_error": "We have no test on magnets, and in our tests on 54 other crystals with direct gaps over 1.2 eV, it missed the refractive index measured below the gap by 3% on average."}, "notes": ["HSE06 can hold up moments and open a false gap in a compound that is really a metal, as many with one d electron or a mixed valence are.", "The onsets share the error of HSE06's gap. In our tests on 44 magnetic insulators of 3d metals, HSE06 missed the measured gap, mostly an edge of absorption, by 0.7 eV on average, and was usually too wide.", "The remaining notes are on the crystal's structure and ground state.", "In our tests on oxides, the gap in r²SCAN with a U missed measured ones by 0.5 eV on average, and was about as often too wide as too narrow.", "r²SCAN+U can choose the wrong magnetic order, or give one to a crystal that really has none."], "caution": "Some of these results are doubtful; see the notes after them.", "structure": {"cell": {"a": 5.705, "c": 14.841}, "sites": [["Ca", "3a", 0, 0, 0], ["Bi", "3a", 0, 0, 0.2153], ["Bi", "3a", 0, 0, 0.7224], ["Fe", "3a", 0, 0, 0.5083], ["O", "9b", 0.0001, 0.7266, 0.6071], ["O", "9b", 0.0075, 0.4047, 0.7811]], "relaxed_in": "r²SCAN+U (U = 2.5 eV on Fe)", "starting_structure": "a calculated one from the Alexandria database"}, "values": {"refractive_index_at_long_wavelengths": 2.56, "electronic_permittivity": 6.56, "refractive_index_at_589_nm": 2.51, "refractive_index_at_589_nm_by_polarisation": {"across c": 2.55, "along c": 2.43}, "birefringence_at_long_wavelengths": 0.167, "birefringence_at_589_nm": 0.346, "abbe_number": null, "onset_of_direct_absorption_at_1_per_μm_eV": 1.13, "onset_above_band_gap_eV": 0.05, "onset_of_direct_absorption_at_10_per_μm_eV": 1.24, "direct_absorption_at_589_nm_per_μm": 1.2, "efficiency_of_an_ideal_solar_cell_0.5_μm_thick_by_direct_absorption_percent": 29.7}, "ground_state": {"method": "r²SCAN+U", "program": "dft", "energy_above_hull_meV_per_atom": 86, "magnetic_order": "antiferromagnetic", "kind_of_order_is_decided_in_this_method": false}, "notes_on_the_results": {"notes": ["Every transition is moved up by 0.69 eV, which makes the least direct gap 1.13 eV, as in HSE06. The band gap in HSE06 is 1.08 eV, and without phonons nothing is absorbed between the two.", "The transition across r²SCAN+U's least direct gap is weak: its Kane energy 2|p|²/m is 0.04 eV, as a mean over polarisations (0.06 across c and 0.01 along c). No transition at that point up to 3.0 eV higher has a mean Kane energy of 1 eV.", "The polarisations' onsets lie close together: their spread, from where one reaches 1 per μm to where all do, is 0.01 eV.", "Up to 8 eV, the mean ε₂, smoothed, has peaks of 2.2 at 1.2 eV, 2.5 at 1.7 eV, 5.4 at 3.1 eV and 7.5 at 5.6 eV.", "Light of 589 nm lies above the direct gap, so the index there is the real part of a complex one, which we haven't tested and which can change fast with the wavelength. The mean index rises by 0.2216 from 656 to 486 nm, for an Abbe number of 6.9, which doesn't count, since the crystal absorbs at or near those wavelengths.", "Sunlight (AM1.5G) offers 44.7 mA/cm² above the band gap of 1.08 eV, of which a film 500 nm thick on a mirror, with no reflection at its front, absorbs 41.3 by direct transitions. With only the radiative loss of a perfect absorber with that gap, a film's efficiency would be 29.7%. That is as uncertain as the absorption near the edge.", "The shift exceeds the gap that it corrects, so the strength of the absorption near the edge is uncertain. Where that absorption is strong, the index is uncertain too, even at long wavelengths. In a magnet one shift for all transitions is crude, and those within an ion's own shell, which colour many such crystals, are missing. Its magnetic order, with its orbitals, has less symmetry than the given structure, and so adds to any difference between polarisations. Domains, or warmth, would average that part out. If p, d or f levels of Bi form a band edge, spin–orbit coupling mixes them, which can brighten a weak or forbidden transition, though not one that parity forbids.", "The order of its spins splits polarisations that the given structure makes alike, so the spread of the onsets is unsure, and the birefringence may owe something to that order.", "The remaining notes are on the crystal's structure and ground state.", "The magnetic order is undecided, since the states that were compared may fill their orbitals differently.", "In its magnetic order, a distortion strains the crystal by up to 0.4% and shifts atoms by up to 0.03 Å, which is averaged out in the structure that is given."]}, "run_times": {"this_property": ["HSE06 single point with band energies (20 atoms, 24 k-points, bands at 6 k-points, spin-polarised): 97 s on 16 vCPUs (AMD EPYC).", "r²SCAN+U single point with independent-particle optics, 2 runs (20 atoms, 168 k-points, spin-polarised): 2.0 min (1 k-point for the optics, 44 empty bands) and 53 min (80 empty bands) on 16 vCPUs (AMD EPYC).", "Together these used 15 vCPU-hours."]}}